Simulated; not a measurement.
{"material": "amorphous Si₀.₈Tm₀.₂O₁.₉ on In₂AsP", "family": "amorphous insulators on silicon, germanium and other cubic channels", "design": {"channel": "In2AsP", "host": "Si", "guest": "Tm", "share": 0.2, "nitrogen": 0}, "what": "one periodic stack of amorphous Si₀.₈Tm₀.₂O₁.₉ and In₂AsP(001), with two interfaces", "formula": "In48Tm12As20O126P20Si48", "method": "A stack is periodic, with two abrupt interfaces on In₂AsP(001), and has no native oxide, interlayer, hydrogen or fixed charge. Both of the channel's faces end in In. The insulator has just enough extra anions to take the electrons of the faces' cut bonds. The channel is an unstrained, ordered cell of eight atoms, and not a random alloy. The insulator was melted and quenched between the faces by the learned potential PET-MAD, with every mass set to 25 u, under restraints that keep the channel whole, its back bonds free of anions, the anions apart and the film unpolarised. Then r²SCAN relaxed it for up to about eight steps at one k-point, with the channel's inner planes held, and lined up the two sides by the potentials at their atoms. The insulator's edges are medians over 6 cells of the glass alone, which PET-MAD quenched and r²SCAN relaxed. They are from PBE0 with 1/ε∞ of exact exchange, in one snapshot of PET-MAD's zero-point and 300 K vibrations. The channel's edges are HSE06's at r²SCAN's lattice, with the valence edge raised as spin–orbit coupling raises r²SCAN's. The code is our DFT code, but for the channel's lattice and spin–orbit shift and the glass's ε∞, which are VASP's.", "check_against_measurements": {"summary": "This method failed its check, against internal photoemission from one group on 12 channels and photoemission from seven groups on silicon. Between channels, a change in the insulator's conduction edge over the channel's valence edge was 0.68 eV off (root mean square), where 0.5 was allowed and predicting no change gives 0.70. A change of insulator was 0.69 eV off for electrons, against 0.64, and 0.87 for holes, against 0.92. Without silica, both were about twice as far off as predicting no change. Against internal photoemission, the conduction edges of insulators other than silica lay 0.5 eV too low on silicon, on average, and 0.5 eV too high on germanium. Barriers for holes were 0.7 eV too high on average, and Al₂O₃'s and HfO₂'s on silicon 0.9 to 2.3 eV too high. Nine of the alloy channels weren't compared, SiGe among them. The channel's gap, which the barrier for electrons subtracts, is unchecked, as are the density, the permittivity and the bonds.", "properties": {}}, "known_limit": "Where our DFT code holds a lanthanide's 4f shell in the core, it uses pslibrary's PAW files with an added f projector. That projector was set by agreement with VASP, so a repeat in VASP isn't wholly independent.", "caveats": ["The potential feels no long-range field, and it sets where the ions near the interface end up, and so the interface's dipole. Melting eight pairs again in r²SCAN moved their mean barriers by up to 0.7 eV, and the standard errors leave that out.", "A stack has a gap if r²SCAN gives it over 0.3 eV at its one k-point. The others are averaged in, and the mean is unsound if they are the majority.", "The learned potential treated Tm as Lu. DFT has Tm with its 4f shell in the core, so the edges leave out any 4f levels.", "By our own rule, a cell is partly crystallised if its cations' strongest Bragg peak is over half a perfect crystal's. Glassy ones have 0.15 to 0.4 of it, and some lie between.", "The hybrid's gaps of these glasses can miss those of real films by about 2 eV either way. Silica's is 9.9 eV against a measured 8.9 (Afanas'ev and Stesmans, 2000)."], "this_stack": {"electron_barrier_ev": 4.987, "hole_barrier_ev": 2.673, "r2scan_gap_at_one_k_point_ev": 1.319}, "mean_of_all_stacks": {"electron_barrier_ev": 4.36, "hole_barrier_ev": 3.303, "percent_with_a_gap": 100.0}, "partly_crystallised": false, "strongest_bragg_peak_of_the_cations": 0.166, "mean_atom_of_the_channel_faces": {"bonds_to_insulator_anions": 2.438, "bonds_to_insulator_cations": 0.312, "bonds_along_the_face": 0.0, "share_with_under_four_bonds": 0.125}, "largest_force_left_ev_angstrom": 0.246, "quench_ps": 13.8, "structure_from_learned_potential": {"lattice_angstrom": [[12.012, 0.0, 0.0], [0.0, 12.012, 0.0], [0.0, 0.0, 35.184]], "sites_fractional": [["In", 0.9683, 0.9665, 0.4217], ["In", 0.2948, 0.2981, 0.4194], ["In", 0.0199, 0.5117, 0.4263], ["In", 0.2517, 0.7097, 0.4401], ["In", 0.5431, 0.011, 0.4231], ["In", 0.7281, 0.2649, 0.4229], ["In", 0.5098, 0.533, 0.4347], ["In", 0.7936, 0.8109, 0.428], ["P", 0.1362, 0.3843, 0.3816], ["As", 0.3908, 0.1297, 0.3843], ["P", 0.132, 0.8731, 0.387], ["As", 0.3835, 0.6387, 0.3842], ["P", 0.6153, 0.3959, 0.384], ["As", 0.8733, 0.1384, 0.3845], ["P", 0.6416, 0.8786, 0.3777], ["As", 0.878, 0.6291, 0.3852], ["In", 0.0107, 0.2557, 0.3415], ["In", 0.2441, 0.0007, 0.3441], ["In", 0.011, 0.7523, 0.3434], ["In", 0.2557, 0.5123, 0.3407], ["In", 0.5109, 0.2565, 0.3404], ["In", 0.7548, 0.0115, 0.3388], ["In", 0.5104, 0.757, 0.3401], ["In", 0.7522, 0.5078, 0.3422], ["P", 0.125, 0.125, 0.2987], ["As", 0.375, 0.375, 0.2987], ["P", 0.125, 0.625, 0.2987], ["As", 0.375, 0.875, 0.2987], ["P", 0.625, 0.125, 0.2987], ["As", 0.875, 0.375, 0.2987], ["P", 0.625, 0.625, 0.2987], ["As", 0.875, 0.875, 0.2987], ["In", 0.004, 0.0, 0.256], ["In", 0.246, 0.25, 0.256], ["In", 0.004, 0.5, 0.256], ["In", 0.246, 0.75, 0.256], ["In", 0.504, 0.0, 0.256], ["In", 0.746, 0.25, 0.256], ["In", 0.504, 0.5, 0.256], ["In", 0.746, 0.75, 0.256], ["P", 0.125, 0.375, 0.2134], ["As", 0.375, 0.125, 0.2134], ["P", 0.125, 0.875, 0.2134], ["As", 0.375, 0.625, 0.2134], ["P", 0.625, 0.375, 0.2134], ["As", 0.875, 0.125, 0.2134], ["P", 0.625, 0.875, 0.2134], ["As", 0.875, 0.625, 0.2134], ["In", 0.004, 0.25, 0.1707], ["In", 0.246, 0.0, 0.1707], ["In", 0.004, 0.75, 0.1707], ["In", 0.246, 0.5, 0.1707], ["In", 0.504, 0.25, 0.1707], ["In", 0.746, 0.0, 0.1707], ["In", 0.504, 0.75, 0.1707], ["In", 0.746, 0.5, 0.1707], ["P", 0.125, 0.125, 0.128], ["As", 0.375, 0.375, 0.128], ["P", 0.125, 0.625, 0.128], ["As", 0.375, 0.875, 0.128], ["P", 0.625, 0.125, 0.128], ["As", 0.875, 0.375, 0.128], ["P", 0.625, 0.625, 0.128], ["As", 0.875, 0.875, 0.128], ["In", 0.0076, 0.9954, 0.0824], ["In", 0.2622, 0.2336, 0.0895], ["In", 0.0083, 0.4995, 0.0864], ["In", 0.2458, 0.7414, 0.0835], ["In", 0.5204, 0.9838, 0.0861], ["In", 0.7569, 0.239, 0.0852], ["In", 0.5018, 0.501, 0.0855], ["In", 0.753, 0.745, 0.0856], ["P", 0.1418, 0.362, 0.0521], ["As", 0.403, 0.121, 0.0462], ["P", 0.1303, 0.8643, 0.0373], ["As", 0.3686, 0.6099, 0.0382], ["P", 0.6281, 0.3689, 0.0449], ["As", 0.8788, 0.1168, 0.0378], ["P", 0.6341, 0.8614, 0.0379], ["As", 0.9054, 0.6475, 0.0441], ["In", 0.0417, 0.2412, 0.0056], ["In", 0.271, 0.9941, 0.0075], ["In", 0.018, 0.773, 0.9796], ["In", 0.2788, 0.4325, 0.001], ["In", 0.5455, 0.2222, 0.9985], ["In", 0.753, 0.9829, 0.9891], ["In", 0.4906, 0.7483, 0.9973], ["In", 0.7577, 0.5135, 0.0212], ["Si", 0.4655, 0.769, 0.8064], ["O", 0.9423, 0.2837, 0.6351], ["O", 0.5959, 0.2085, 0.5312], ["O", 0.7561, 0.0749, 0.5069], ["O", 0.6408, 0.5603, 0.7902], ["O", 0.4108, 0.1091, 0.8319], ["O", 0.2033, 0.9401, 0.715], ["O", 0.8462, 0.5262, 0.5246], ["Tm", 0.815, 0.2213, 0.9322], ["Si", 0.1256, 0.1418, 0.9381], ["Tm", 0.7312, 0.4051, 0.5339], ["O", 0.9214, 0.6258, 0.6682], ["O", 0.4935, 0.8732, 0.8402], ["O", 0.4783, 0.7706, 0.7112], ["O", 0.6127, 0.9486, 0.9463], ["O", 0.4509, 0.2807, 0.9049], ["O", 0.1091, 0.8474, 0.7755], ["O", 0.1689, 0.6734, 0.8652], ["O", 0.1469, 0.5215, 0.7229], ["O", 0.0111, 0.5846, 0.7795], ["O", 0.0064, 0.2137, 0.9461], ["O", 0.5979, 0.7735, 0.7913], ["Si", 0.7138, 0.206, 0.6861], ["Si", 0.1072, 0.9403, 0.8089], ["O", 0.2181, 0.2365, 0.4675], ["O", 0.4544, 0.9438, 0.9007], ["O", 0.6962, 0.16, 0.9726], ["O", 0.0763, 0.3394, 0.5402], ["O", 0.4482, 0.1173, 0.5861], ["O", 0.6118, 0.1481, 0.454], ["O", 0.2366, 0.2249, 0.8027], ["Si", 0.9044, 0.6125, 0.8044], ["O", 0.6637, 0.9099, 0.4598], ["O", 0.8991, 0.9015, 0.9648], ["O", 0.3714, 0.6055, 0.4724], ["Si", 0.252, 0.3368, 0.7775], ["O", 0.8308, 0.1278, 0.826], ["O", 0.9272, 0.6825, 0.8435], ["O", 0.1344, 0.6065, 0.6564], ["Si", 0.0379, 0.6959, 0.6675], ["Si", 0.6393, 0.7721, 0.5536], ["O", 0.4388, 0.1091, 0.9516], ["Si", 0.4734, 0.2059, 0.5537], ["O", 0.0551, 0.5585, 0.5358], ["O", 0.1948, 0.3885, 0.666], ["Si", 0.4778, 0.9778, 0.9441], ["O", 0.5077, 0.6186, 0.9592], ["Si", 0.5683, 0.8361, 0.4796], ["O", 0.7396, 0.6595, 0.629], ["Si", 0.4406, 0.525, 0.6465], ["Si", 0.8134, 0.5017, 0.9336], ["Tm", 0.5145, 0.0183, 0.7973], ["Tm", 0.9568, 0.9353, 0.9068], ["O", 0.0815, 0.8764, 0.8506], ["O", 0.1856, 0.1207, 0.5253], ["Tm", 0.432, 0.5151, 0.8202], ["O", 0.2429, 0.8447, 0.4736], ["Si", 0.0658, 0.4787, 0.7566], ["Si", 0.092, 0.4495, 0.5134], ["O", 0.584, 0.2132, 0.6926], ["O", 0.1549, 0.9075, 0.5857], ["O", 0.3348, 0.5505, 0.6749], ["O", 0.4072, 0.8559, 0.7755], ["O", 0.2919, 0.4922, 0.8524], ["O", 0.4249, 0.4683, 0.5275], ["O", 0.9289, 0.7291, 0.5449], ["Si", 0.1509, 0.0892, 0.6444], ["O", 0.5295, 0.6243, 0.6524], ["Si", 0.2308, 0.5643, 0.8834], ["O", 0.6205, 0.8211, 0.6583], ["O", 0.7076, 0.2178, 0.8817], ["O", 0.833, 0.9971, 0.7618], ["O", 0.7236, 0.2418, 0.6402], ["O", 0.2354, 0.2988, 0.7333], ["Si", 0.7536, 0.1047, 0.8622], ["O", 0.079, 0.8049, 0.9195], ["O", 0.8316, 0.5041, 0.819], ["O", 0.1352, 0.401, 0.9699], ["O", 0.9606, 0.4058, 0.7414], ["O", 0.5816, 0.708, 0.4646], ["Tm", 0.0064, 0.2385, 0.5839], ["O", 0.6455, 0.509, 0.4741], ["O", 0.4538, 0.8922, 0.4628], ["Si", 0.0492, 0.9018, 0.6125], ["O", 0.061, 0.7609, 0.7073], ["O", 0.7975, 0.4527, 0.6416], ["O", 0.7048, 0.7021, 0.8471], ["O", 0.0467, 0.0029, 0.6439], ["O", 0.4068, 0.9035, 0.9755], ["Si", 0.9317, 0.5963, 0.5501], ["O", 0.129, 0.5031, 0.9057], ["Si", 0.7184, 0.0182, 0.737], ["Si", 0.8892, 0.0519, 0.5081], ["O", 0.1555, 0.1096, 0.9832], ["Tm", 0.3356, 0.0483, 0.7025], ["Tm", 0.5946, 0.3618, 0.8878], ["O", 0.2214, 0.46, 0.5021], ["O", 0.9024, 0.9209, 0.5148], ["O", 0.7461, 0.2838, 0.4835], ["Si", 0.8441, 0.5766, 0.634], ["Si", 0.8208, 0.3283, 0.6246], ["Tm", 0.6382, 0.8755, 0.8868], ["O", 0.0248, 0.4026, 0.4751], ["Si", 0.8218, 0.6948, 0.8721], ["O", 0.9351, 0.9178, 0.5876], ["O", 0.8132, 0.6904, 0.7815], ["O", 0.484, 0.9776, 0.6878], ["O", 0.7585, 0.363, 0.7719], ["Si", 0.1535, 0.7974, 0.8807], ["O", 0.4953, 0.4079, 0.6541], ["O", 0.4639, 0.3199, 0.5791], ["Tm", 0.0568, 0.2191, 0.4943], ["O", 0.6379, 0.0861, 0.7647], ["Si", 0.4619, 0.6159, 0.9161], ["O", 0.8144, 0.8139, 0.8933], ["O", 0.8019, 0.291, 0.7062], ["O", 0.6617, 0.0123, 0.8515], ["Si", 0.4785, 0.4549, 0.5696], ["O", 0.7421, 0.3882, 0.9253], ["Si", 0.3883, 0.7506, 0.7437], ["O", 0.8314, 0.0637, 0.8989], ["Si", 0.3066, 0.1105, 0.8033], ["Si", 0.2312, 0.2763, 0.6885], ["Si", 0.4082, 0.8259, 0.8755], ["O", 0.6216, 0.3961, 0.831], ["O", 0.1416, 0.4125, 0.7866], ["O", 0.609, 0.4718, 0.5676], ["O", 0.0329, 0.7838, 0.6335], ["O", 0.1492, 0.1565, 0.6038], ["O", 0.1112, 0.629, 0.4496], ["O", 0.7483, 0.8449, 0.5626], ["O", 0.3481, 0.2216, 0.6757], ["O", 0.7966, 0.6843, 0.4669], ["O", 0.8207, 0.324, 0.5778], ["O", 0.2712, 0.0283, 0.6427], ["O", 0.6727, 0.6616, 0.53], ["O", 0.5617, 0.8439, 0.5249], ["O", 0.9586, 0.0821, 0.4687], ["O", 0.2213, 0.0073, 0.8133], ["O", 0.9167, 0.5712, 0.5951], ["O", 0.3679, 0.0822, 0.7627], ["Si", 0.687, 0.6335, 0.4852], ["Si", 0.3718, 0.2283, 0.9358], ["Si", 0.896, 0.0885, 0.7877], ["O", 0.4273, 0.6575, 0.776], ["Si", 0.2842, 0.1512, 0.4962], ["O", 0.0935, 0.0427, 0.9111], ["O", 0.8164, 0.5857, 0.898], ["Si", 0.8612, 0.3149, 0.7461], ["O", 0.3913, 0.4029, 0.4553], ["O", 0.4936, 0.7476, 0.9027], ["Tm", 0.4943, 0.2433, 0.644], ["O", 0.2425, 0.2046, 0.9249], ["O", 0.354, 0.9498, 0.5311], ["O", 0.2785, 0.8477, 0.8847], ["O", 0.0079, 0.0291, 0.8031], ["O", 0.3672, 0.4, 0.7838], ["O", 0.9473, 0.1392, 0.5369], ["O", 0.3235, 0.0529, 0.4676], ["Si", 0.6157, 0.7091, 0.6335], ["Si", 0.6729, 0.173, 0.4951], ["O", 0.3982, 0.7099, 0.842], ["O", 0.2605, 0.7371, 0.7329], ["O", 0.5722, 0.7419, 0.5912], ["O", 0.4075, 0.5253, 0.6006], ["O", 0.3873, 0.2088, 0.5179], ["O", 0.7592, 0.5694, 0.9677], ["O", 0.0693, 0.6135, 0.9698], ["Si", 0.156, 0.8277, 0.7317], ["Si", 0.5598, 0.8719, 0.6953], ["Si", 0.8798, 0.8496, 0.5535], ["Si", 0.3359, 0.9282, 0.4875], ["Si", 0.2044, 0.5175, 0.6807], ["Si", 0.6908, 0.6834, 0.8002], ["O", 0.7557, 0.0817, 0.6979], ["O", 0.325, 0.6067, 0.9154], ["O", 0.1446, 0.1729, 0.6811], ["O", 0.5166, 0.5267, 0.8872], ["O", 0.9156, 0.2034, 0.7645], ["Si", 0.0686, 0.4982, 0.9467], ["O", 0.6594, 0.8999, 0.7257], ["Tm", 0.2748, 0.0283, 0.5777], ["O", 0.3851, 0.3043, 0.9757], ["Si", 0.347, 0.4848, 0.491], ["Si", 0.7142, 0.4479, 0.8033], ["O", 0.9389, 0.4531, 0.9417]]}, "structure_after_r2scan": {"lattice_angstrom": [[12.012, 0.0, 0.0], [0.0, 12.012, 0.0], [0.0, 0.0, 35.184]], "sites_fractional": [["In", 0.9941, 0.9947, 0.4198], ["In", 0.2821, 0.2984, 0.4214], ["In", 0.006, 0.5088, 0.4243], ["In", 0.2386, 0.7039, 0.44], ["In", 0.5234, 0.0053, 0.4247], ["In", 0.7145, 0.2629, 0.4255], ["In", 0.5014, 0.5369, 0.4423], ["In", 0.7167, 0.7638, 0.4277], ["P", 0.1269, 0.3823, 0.3817], ["As", 0.3797, 0.1309, 0.3862], ["P", 0.1289, 0.8679, 0.3874], ["As", 0.3762, 0.6293, 0.3863], ["P", 0.6065, 0.3965, 0.3868], ["As", 0.8653, 0.1408, 0.386], ["P", 0.6256, 0.8827, 0.3763], ["As", 0.8624, 0.6311, 0.3861], ["In", 0.0075, 0.2527, 0.3408], ["In", 0.2429, 0.0003, 0.3436], ["In", 0.0021, 0.749, 0.3433], ["In", 0.2519, 0.5082, 0.3411], ["In", 0.5063, 0.2533, 0.3419], ["In", 0.7529, 0.0079, 0.339], ["In", 0.4996, 0.7467, 0.3405], ["In", 0.7452, 0.5015, 0.3423], ["P", 0.125, 0.125, 0.2987], ["As", 0.375, 0.375, 0.2987], ["P", 0.125, 0.625, 0.2987], ["As", 0.375, 0.875, 0.2987], ["P", 0.625, 0.125, 0.2987], ["As", 0.875, 0.375, 0.2987], ["P", 0.625, 0.625, 0.2987], ["As", 0.875, 0.875, 0.2987], ["In", 0.004, 0.0, 0.256], ["In", 0.246, 0.25, 0.256], ["In", 0.004, 0.5, 0.256], ["In", 0.246, 0.75, 0.256], ["In", 0.504, 0.0, 0.256], ["In", 0.746, 0.25, 0.256], ["In", 0.504, 0.5, 0.256], ["In", 0.746, 0.75, 0.256], ["P", 0.125, 0.375, 0.2134], ["As", 0.375, 0.125, 0.2134], ["P", 0.125, 0.875, 0.2134], ["As", 0.375, 0.625, 0.2134], ["P", 0.625, 0.375, 0.2134], ["As", 0.875, 0.125, 0.2134], ["P", 0.625, 0.875, 0.2134], ["As", 0.875, 0.625, 0.2134], ["In", 0.004, 0.25, 0.1707], ["In", 0.246, 0.0, 0.1707], ["In", 0.004, 0.75, 0.1707], ["In", 0.246, 0.5, 0.1707], ["In", 0.504, 0.25, 0.1707], ["In", 0.746, 0.0, 0.1707], ["In", 0.504, 0.75, 0.1707], ["In", 0.746, 0.5, 0.1707], ["P", 0.125, 0.125, 0.128], ["As", 0.375, 0.375, 0.128], ["P", 0.125, 0.625, 0.128], ["As", 0.375, 0.875, 0.128], ["P", 0.625, 0.125, 0.128], ["As", 0.875, 0.375, 0.128], ["P", 0.625, 0.625, 0.128], ["As", 0.875, 0.875, 0.128], ["In", 0.002, 0.0006, 0.0816], ["In", 0.2624, 0.2333, 0.0897], ["In", 0.0064, 0.5022, 0.0867], ["In", 0.2411, 0.7458, 0.0831], ["In", 0.5174, 0.9863, 0.0853], ["In", 0.7536, 0.2413, 0.0848], ["In", 0.4979, 0.5045, 0.0854], ["In", 0.7496, 0.7483, 0.0848], ["P", 0.1385, 0.3628, 0.0541], ["As", 0.3979, 0.1228, 0.0452], ["P", 0.1206, 0.8673, 0.0372], ["As", 0.3618, 0.6118, 0.0386], ["P", 0.6241, 0.3723, 0.0449], ["As", 0.8721, 0.1219, 0.0361], ["P", 0.6294, 0.8649, 0.0369], ["As", 0.9052, 0.6511, 0.0439], ["In", 0.0346, 0.251, 0.0055], ["In", 0.2596, 0.9993, 0.0074], ["In", 0.0013, 0.7797, 0.9792], ["In", 0.266, 0.4375, 0.0016], ["In", 0.5351, 0.2309, 0.9981], ["In", 0.7394, 0.9909, 0.9867], ["In", 0.482, 0.7514, 0.9974], ["In", 0.7546, 0.5181, 0.0226], ["Si", 0.44, 0.7688, 0.8082], ["O", 0.9182, 0.2817, 0.6382], ["O", 0.5765, 0.2026, 0.5323], ["O", 0.7378, 0.064, 0.5078], ["O", 0.6141, 0.558, 0.7891], ["O", 0.3824, 0.1073, 0.8322], ["O", 0.1728, 0.9271, 0.7169], ["O", 0.8055, 0.5262, 0.5265], ["Tm", 0.8062, 0.2342, 0.9324], ["Si", 0.1115, 0.147, 0.9381], ["Tm", 0.6943, 0.3811, 0.5378], ["O", 0.8892, 0.6253, 0.6678], ["O", 0.4712, 0.8768, 0.8407], ["O", 0.4562, 0.7543, 0.7136], ["O", 0.5959, 0.9535, 0.946], ["O", 0.441, 0.2817, 0.9066], ["O", 0.0869, 0.8305, 0.7776], ["O", 0.1487, 0.6749, 0.8676], ["O", 0.1179, 0.5092, 0.7231], ["O", 0.9812, 0.5755, 0.7785], ["O", 0.995, 0.2216, 0.9462], ["O", 0.572, 0.7712, 0.7929], ["Si", 0.6841, 0.1929, 0.6863], ["Si", 0.0849, 0.9306, 0.8085], ["O", 0.1951, 0.2363, 0.468], ["O", 0.4334, 0.9474, 0.9015], ["O", 0.6842, 0.1694, 0.9724], ["O", 0.049, 0.3456, 0.5406], ["O", 0.4193, 0.1068, 0.585], ["O", 0.5958, 0.1424, 0.4548], ["O", 0.2046, 0.2154, 0.8029], ["Si", 0.8765, 0.6079, 0.8036], ["O", 0.6321, 0.9003, 0.4626], ["O", 0.8828, 0.9065, 0.9636], ["O", 0.3545, 0.6097, 0.4764], ["Si", 0.2204, 0.3283, 0.7782], ["O", 0.8185, 0.1084, 0.8284], ["O", 0.9044, 0.6795, 0.8419], ["O", 0.1006, 0.5912, 0.6566], ["Si", 0.0108, 0.6868, 0.6683], ["Si", 0.6006, 0.7684, 0.5531], ["O", 0.4202, 0.1111, 0.9526], ["Si", 0.4478, 0.1949, 0.5528], ["O", 0.0173, 0.5625, 0.5341], ["O", 0.1657, 0.376, 0.6661], ["Si", 0.461, 0.9812, 0.9445], ["O", 0.4923, 0.6216, 0.9592], ["Si", 0.5318, 0.8207, 0.4776], ["O", 0.7089, 0.6493, 0.6259], ["Si", 0.41, 0.5134, 0.6475], ["Si", 0.7955, 0.5121, 0.9357], ["Tm", 0.4895, 0.02, 0.7971], ["Tm", 0.9379, 0.9416, 0.9048], ["O", 0.0579, 0.8751, 0.8516], ["O", 0.1607, 0.1266, 0.5273], ["Tm", 0.4104, 0.5056, 0.8198], ["O", 0.2112, 0.8346, 0.4748], ["Si", 0.0348, 0.4678, 0.7565], ["Si", 0.0652, 0.454, 0.5131], ["O", 0.5535, 0.1962, 0.6913], ["O", 0.1006, 0.915, 0.5833], ["O", 0.304, 0.5404, 0.6755], ["O", 0.3811, 0.8505, 0.7757], ["O", 0.2724, 0.4928, 0.8542], ["O", 0.3981, 0.4631, 0.5291], ["O", 0.8765, 0.7232, 0.5494], ["Si", 0.1167, 0.0799, 0.6464], ["O", 0.5008, 0.6121, 0.6519], ["Si", 0.2124, 0.5659, 0.8851], ["O", 0.596, 0.8066, 0.6602], ["O", 0.7052, 0.2336, 0.8798], ["O", 0.8072, 0.9853, 0.7623], ["O", 0.6994, 0.2318, 0.641], ["O", 0.2074, 0.2915, 0.7338], ["Si", 0.7359, 0.1101, 0.8642], ["O", 0.0577, 0.8105, 0.9206], ["O", 0.8015, 0.5012, 0.819], ["O", 0.1161, 0.4079, 0.9729], ["O", 0.9293, 0.3956, 0.7411], ["O", 0.5579, 0.7062, 0.454], ["Tm", 0.9831, 0.2428, 0.5858], ["O", 0.6379, 0.4982, 0.4815], ["O", 0.4203, 0.8883, 0.462], ["Si", 0.0079, 0.8968, 0.6149], ["O", 0.0351, 0.7453, 0.7091], ["O", 0.7676, 0.446, 0.6448], ["O", 0.6825, 0.6977, 0.8471], ["O", 0.0097, 0.9975, 0.6463], ["O", 0.3946, 0.9064, 0.9768], ["Si", 0.8998, 0.5939, 0.5532], ["O", 0.111, 0.5032, 0.9073], ["Si", 0.6935, 0.009, 0.7374], ["Si", 0.8717, 0.0465, 0.5111], ["O", 0.143, 0.1149, 0.9832], ["Tm", 0.3047, 0.0345, 0.7031], ["Tm", 0.5801, 0.3687, 0.8888], ["O", 0.1946, 0.4686, 0.5031], ["O", 0.8873, 0.9195, 0.5226], ["O", 0.7321, 0.272, 0.4864], ["Si", 0.8128, 0.569, 0.6351], ["Si", 0.7952, 0.3221, 0.6281], ["Tm", 0.6167, 0.8803, 0.8864], ["O", 0.9998, 0.4053, 0.4751], ["Si", 0.8015, 0.6979, 0.871], ["O", 0.882, 0.8986, 0.5969], ["O", 0.7862, 0.6868, 0.7808], ["O", 0.4523, 0.959, 0.6885], ["O", 0.729, 0.3553, 0.773], ["Si", 0.1329, 0.7996, 0.8822], ["O", 0.463, 0.3953, 0.6551], ["O", 0.4342, 0.3087, 0.5781], ["Tm", 0.032, 0.2238, 0.4948], ["O", 0.6179, 0.0837, 0.7647], ["Si", 0.4436, 0.6201, 0.9165], ["O", 0.7953, 0.8203, 0.8901], ["O", 0.7674, 0.2803, 0.7075], ["O", 0.6346, 0.0262, 0.8553], ["Si", 0.4479, 0.445, 0.5711], ["O", 0.7227, 0.3994, 0.9278], ["Si", 0.3635, 0.7416, 0.7456], ["O", 0.8081, 0.0698, 0.9025], ["Si", 0.2788, 0.1038, 0.8035], ["Si", 0.2017, 0.2651, 0.6895], ["Si", 0.3856, 0.8305, 0.8765], ["O", 0.5895, 0.3965, 0.8302], ["O", 0.1086, 0.4018, 0.7871], ["O", 0.5793, 0.4612, 0.5706], ["O", 0.0186, 0.7771, 0.6352], ["O", 0.1182, 0.1513, 0.6066], ["O", 0.0958, 0.6257, 0.4481], ["O", 0.7025, 0.8545, 0.5587], ["O", 0.3174, 0.2087, 0.6762], ["O", 0.7849, 0.6761, 0.4716], ["O", 0.797, 0.3214, 0.581], ["O", 0.2348, 0.0149, 0.6432], ["O", 0.6454, 0.6591, 0.532], ["O", 0.513, 0.8178, 0.5226], ["O", 0.9436, 0.0707, 0.4715], ["O", 0.1994, 0.9964, 0.8134], ["O", 0.8888, 0.5547, 0.5964], ["O", 0.3411, 0.077, 0.7628], ["Si", 0.7144, 0.5985, 0.499], ["Si", 0.3576, 0.231, 0.9367], ["Si", 0.8728, 0.0769, 0.7875], ["O", 0.4016, 0.6528, 0.7793], ["Si", 0.2572, 0.1458, 0.4963], ["O", 0.0763, 0.0478, 0.9115], ["O", 0.8013, 0.5945, 0.8997], ["Si", 0.8298, 0.3054, 0.7467], ["O", 0.3697, 0.4076, 0.4575], ["O", 0.4727, 0.7524, 0.9036], ["Tm", 0.4621, 0.2301, 0.6434], ["O", 0.2284, 0.2106, 0.9252], ["O", 0.3196, 0.9484, 0.5306], ["O", 0.2564, 0.8525, 0.8871], ["O", 0.9893, 0.0201, 0.7993], ["O", 0.3347, 0.3926, 0.7852], ["O", 0.9229, 0.1437, 0.5376], ["O", 0.2805, 0.0445, 0.4668], ["Si", 0.5854, 0.6992, 0.6334], ["Si", 0.655, 0.162, 0.4961], ["O", 0.3712, 0.7163, 0.8444], ["O", 0.2368, 0.7252, 0.734], ["O", 0.5391, 0.7396, 0.5921], ["O", 0.3744, 0.5126, 0.6019], ["O", 0.3705, 0.195, 0.5148], ["O", 0.745, 0.5823, 0.97], ["O", 0.0536, 0.6193, 0.9704], ["Si", 0.1298, 0.8127, 0.7334], ["Si", 0.5331, 0.8576, 0.6969], ["Si", 0.8367, 0.8484, 0.5579], ["Si", 0.3025, 0.9218, 0.4872], ["Si", 0.174, 0.505, 0.6809], ["Si", 0.6646, 0.6801, 0.8002], ["O", 0.7294, 0.0693, 0.6976], ["O", 0.3066, 0.607, 0.9174], ["O", 0.1145, 0.1613, 0.6836], ["O", 0.4986, 0.5311, 0.8878], ["O", 0.8839, 0.1944, 0.7653], ["Si", 0.0508, 0.503, 0.9482], ["O", 0.63, 0.892, 0.7275], ["Tm", 0.2373, 0.0208, 0.5785], ["O", 0.3705, 0.3082, 0.9763], ["Si", 0.3225, 0.4882, 0.4928], ["Si", 0.6849, 0.4452, 0.8027], ["O", 0.9196, 0.4583, 0.9444]]}, "definitions": "The barrier for holes is the channel's valence edge less the insulator's, and that for electrons is the insulator's conduction edge less the channel's. By our own rule, the glass's valence edge passes over one filled level for every 20 anions, which in oxides usually puts it 0.2 to 0.7 eV under the highest, and with nitrogen can put it further. Its conduction edge passes over up to as many empty levels that are spread over fewer than ten atoms.", "run_times": ["r²SCAN and HSE06 on the channel's crystal in our DFT code (8 atoms): 118 s on 16 vCPUs (AMD EPYC).", "melt, quench and vibrations of the glass with PET-MAD, 6 runs (116 atoms): 1,670 to 2,416 s each on 4 vCPUs (AMD EPYC, Intel Xeon).", "r²SCAN relaxation of the glass in our DFT code, 6 runs (116 atoms): 146 to 759 s each on 16 vCPUs (AMD EPYC, Intel Xeon).", "levels of the glass in our DFT code, once with HSE06 and twice with dielectric-dependent PBE0, 6 runs (116 atoms): 254 to 1,258 s each on 16 vCPUs (AMD EPYC, Intel Xeon).", "melt and quench of the insulator on the channel with PET-MAD, 10 runs (274 atoms): 614 to 1,724 s each on 16 vCPUs (AMD EPYC, Intel Xeon).", "r²SCAN relaxation of the stack in our DFT code, 10 runs (274 atoms): 317 to 895 s each on 16 vCPUs (AMD EPYC, Intel Xeon)."]}